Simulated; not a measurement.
{"formula": "MnAlCr4S8", "space_group": "F-43m", "property": "electric field gradients and quadrupole couplings", "method": {"name": "r²SCAN", "program": "dft", "known_error": "In our tests on 74 crystals, none a known magnet or with a U, 83 quadrupole couplings lay typically 10% from the measured ones, but small ones can be far off, and in four salts with nearly degenerate d orbitals Fe's Mössbauer splittings were mostly 1.6 to 3 times too large."}, "notes": ["The gradients are for atoms at rest. Vzz is the tensor's principal value of largest size. A coupling is the size of eQVzz/h, for the isotope's tabulated quadrupole moment Q (Stone, IAEA, INDC(NDS)-0833, 2021). A site's number counts its element's sites in the structure's order.", "The gradients are those of the magnetic state, whose order, uneven filling of the orbitals or slight distortion can give a site a gradient or an asymmetry that the structure's symmetry forbids. Where it makes a site's atoms differ, the largest is given. An NQR line leaves out the hyperfine field of that order, which would split it.", "The remaining notes are on the crystal's structure and ground state.", "Without a U, r²SCAN can turn an insulating sulfide or selenide with moments into a metal, as r²SCAN did GaV₄S₈ in our tests, though most such metals had no gap in HSE06 either.", "r²SCAN can give a metal moments that are too large, or that the real one lacks, and can choose the wrong order."], "caution": "Some of these results are doubtful; see the notes after them.", "values": {"sites": {"Mn": {"Vzz_1e21_V_per_m2": 0.0}, "Al": {"Vzz_1e21_V_per_m2": 0.0}, "Cr": {"Vzz_1e21_V_per_m2": -0.53, "asymmetry": 0.0, "isotope": "53Cr", "quadrupole_coupling_size_MHz": 1.91, "highest_NQR_line_MHz": 0.956}, "S1": {"Vzz_1e21_V_per_m2": 5.25, "asymmetry": 0.0, "Vzz_axis": "along ⟨111⟩ (towards a neighbouring Al)", "isotope": "33S", "quadrupole_coupling_size_MHz": 8.82, "highest_NQR_line_MHz": 4.41}, "S2": {"Vzz_1e21_V_per_m2": 0.72, "asymmetry": 0.0, "Vzz_axis": "along ⟨111⟩ (towards a neighbouring Mn)", "isotope": "33S", "quadrupole_coupling_size_MHz": 1.21, "highest_NQR_line_MHz": 0.606}}}, "structure": {"cell": {"a": 10.049}, "sites": [["Mn", "4a", 0, 0, 0], ["Al", "4c", 0.25, 0.25, 0.25], ["Cr", "16e", 0.6279, 0.6279, 0.6279], ["S", "16e", 0.3822, 0.3822, 0.3822], ["S", "16e", 0.8648, 0.8648, 0.8648]], "relaxed_in": "r²SCAN", "starting_structure": "a guess, made by putting other elements into another crystal's structure, and relaxing or resizing it with learned potentials"}, "ground_state": {"method": "r²SCAN", "program": "dft", "energy_above_hull_meV_per_atom": 18, "magnetic_order": "ferrimagnetic"}, "notes_on_the_results": {"notes": ["By Löwdin's projections, S1's p orbital along the axis of Vzz holds 1.50 electrons, and the two across it 1.64 each on average; S2's p orbital along the axis of Vzz holds 1.61 electrons, and the two across it 1.61 each on average. These counts move charge from anions to cations, so they compare only between sites with like neighbours, and to about 0.03 electron. In our tests an imbalance of under 0.2 electron followed the gradient poorly.", "At Cr, a coarser mesh of k-points may change the gradient by up to a quarter, or by 0.04 × 10²¹ V/m² where it is small.", "The remaining notes are on the crystal's structure and ground state.", "The ground state's Fermi level lies about 0.4 eV above a gap of about 1.1 eV, with 1 electron between them for every 14 atoms."]}, "run_times": {"this_property": ["r²SCAN single point with electric field gradients (14 atoms, 9×9×9 k-mesh, spin-polarised): 31 s on 16 vCPUs (AMD EPYC).", "r²SCAN single point with electric field gradients (14 atoms, 7×7×7 k-mesh, spin-polarised): 52 s on 4 vCPUs (AMD EPYC).", "r²SCAN single point (14 atoms, 7×7×7 k-mesh, spin-polarised): 78 s on 4 vCPUs (AMD EPYC).", "Together these used 17 vCPU-minutes."]}}